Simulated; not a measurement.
{"formula": "TlIn(SeO4)2", "space_group": "C2/m", "property": "effective masses", "method": {"name": "r²SCAN without spin–orbit coupling or phonons, as the bare bands' conductivity masses, averaged over each edge's carriers at 300 K", "program": "The DFT code and BoltzTraP2 26.3.1", "known_error": "We have no test on bands as narrow as its holes', whose masses depend strongly on the functional, and whose real carriers often hop as small polarons, while in our tests the electrons' masses of 12 semiconductors were 8% off HSE06's."}, "notes": ["A carrier's mass is the harmonic mean over directions.", "The distance to the next band is the least at one k-point, among the states within 0.1 eV of the edge.", "Coordinates of k are in the reciprocal axes of the conventional cell.", "The remaining notes are on the crystal's structure and ground state.", "The gap in r²SCAN is typically 20 to 30% too narrow, by our tests."], "structure": {"cell": {"a": 8.516, "b": 5.597, "c": 8.379, "beta": 95.97}, "sites": [["Tl", "2a", 0, 0, 0], ["In", "2c", 0, 0, 0.5], ["Se", "4i", 0.3798, 0, 0.702], ["O", "4i", 0.2506, 0, 0.541], ["O", "4i", 0.3094, 0, 0.8736], ["O", "8j", 0.0062, 0.2608, 0.3105]], "relaxed_in": "r²SCAN", "starting_structure": "a calculated one, made by putting other elements into a structure from the Materials Project or the Crystallography Open Database and relaxing it with the learned potential PET-OMat"}, "values": {"electron_mass_mₑ": 0.53, "electron_masses_by_direction_mₑ": {"along b": 0.41, "at 13° from [10−1]": 0.56, "at 12° from [101]": 0.71}, "electron_density_of_states_mass_mₑ": 0.53, "effective_density_of_conduction_states_at_300_K_per_cm3": 9.6e+18, "conduction_bottom_at": "zone-boundary point k = (0, 0, 0.5)", "distance_to_the_next_conduction_band_eV": 1.66, "hole_mass_mₑ": 4.0, "hole_masses_by_direction_mₑ": {"at 18° from [10−1]": 2.6, "along b": 3.1, "at 17° from [101]": 20}, "hole_density_of_states_mass_mₑ": 7.1, "effective_density_of_valence_states_at_300_K_per_cm3": 4.8e+20, "valence_top_at": "near k = (0, 0.49, 0.5)", "distance_to_the_next_valence_band_eV": 0.29}, "ground_state": {"method": "r²SCAN", "program": "dft", "energy_above_hull_meV_per_atom": 0, "magnetic_order": "none"}, "run_times": {"this_property": ["r²SCAN single point with band energies, 2 runs (12 atoms, 48 k-points): 5 s (bands at 1 k-point) and 9 s (bands at 78 k-points) on 4 vCPUs (AMD EPYC).", "r²SCAN single point with band energies, 4 runs (12 atoms, 48 k-points): from 10 s (bands at 320 k-points) to 21 s (bands at 259 k-points) on 16 vCPUs, summing to 62 s.", "BoltzTraP2, band interpolation and Boltzmann transport (12 atoms, 5 bands, 603 irreducible k-points): 7 s on 4 vCPUs (AMD EPYC).", "Together these used 18 vCPU-minutes."]}}